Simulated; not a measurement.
{"material": "Pmmn Cu₃Sn(100) on R-3m PtCoO₂(0001)", "family": "joints between two conductors", "design": {"substrate": "PtCoO2", "film": "Cu3Sn", "fit": 1}, "method": "One abrupt interface between two stoichiometric slabs in vacuum, at 0 K, with the film strained to the substrate. Indices are on the axes of each space group's standard setting. Each crystal was relaxed beforehand in r²SCAN+rVV10 in VASP. The learned potential PET-MAD ranked its faces and endings, and with D3 chose the arrangement, and but for magnetic metals and some other magnets set the film's thinning and inner displacements and each slab's far face, which DFT holds as they are. r²SCAN+rVV10 in our DFT code (PAW, 480 eV, dipole correction) relaxed up to 6 Å on each side of the interface, and the same atoms of each slab alone, for up to three pairs of endings. The values are those of the pair with the highest work of separation less the cost of its two cuts, which is the potential's less what the bare slabs gain in DFT.", "check_against_measurements": {"summary": "The works were compared with published values for 30 pairs. The 6 pairs of solid elements, whose values rest on estimated surface energies, were 0.27 J/m² off (root mean square), but the 24 of a metal on a carbide, nitride or boride, mostly measured as liquid drops and then raised by 28% (the median by which the solid metals' calculated surface energies exceed their liquids' measured surface tensions), were 1.3 J/m² too high on average, and their differences hardly beat predicting none (1.15 against 1.26 J/m²). The work functions of 41 faces, nearly all of elements, were 0.31 eV off, and 0.11 eV too low on average. Works between other compounds, and the distance, are unchecked. About a fifth of the library was added after this comparison: most of its magnets, ordered alloys and semimetals, every crystal of over 24 atoms, and those with Pr, Nd or a noble gas.", "properties": {"work of separation": {"bar": "missed, with an error in a change of 1.18 J/m², against a bar of 0.45 and 1.44 for predicting no change", "least_change_taken_as_resolved": "1.45 J/m²"}, "contact potential": {"bar": "missed, with an error in a change of 0.41 eV, against a bar of 0.30 and 0.82 for predicting no change", "least_change_taken_as_resolved": "0.45 eV"}}}, "warnings": ["Nothing tests how far the two crystals would react in time, or whether this interface could be grown. Other faces, endings or oxygen contents can give very different values."], "substrate": {"formula": "PtCoO2", "space_group": "R-3m", "lattice_lengths_A": [2.815, 2.815, 17.819], "face": "(0001)", "cells_in_the_ending": 1, "outer_planes_before_relaxing": "Pt, O at 2.0 Å, Co at 3.0 Å", "on_the_relaxed_bare_face": "each element's outermost atom lies at a depth of 0.0 Å for Pt, 2.0 Å for O and 3.0 Å for Co", "bare_work_function_eV": 5.26}, "film": {"formula": "Cu3Sn", "space_group": "Pmmn", "lattice_lengths_A": [4.282, 5.459, 4.757], "face": "(100)", "cells_in_the_ending": 1, "outer_planes_before_relaxing": "Cu₃Sn, Cu₃Sn at 2.1 Å", "on_the_relaxed_bare_face": "each element's outermost atom lies at a depth of 0.0 Å for Sn and 0.3 Å for Cu", "note": "The lattice lengths are the unstrained crystal's, and the bare levels the strained film's.", "bare_work_function_eV": 4.71}, "fit": "1 cell of Cu₃Sn(100) on 4 of PtCoO₂(0001), with [001] along [10-10], in 27.5 Å² and 56 atoms; the film is strained by +3.1% and +2.5% in the plane and −2.3% along its normal", "values": {"work_of_separation_J_per_m2": 5.07, "shortest_distance_across_A": 2.6, "contact_potential_eV": -0.55}, "standard_errors": {}, "definitions": {"work_of_separation_J_per_m2": "The energy to part the interface into two relaxed slabs, with the film still strained.", "shortest_distance_across_A": "The shortest distance between an atom of the substrate and one of the film.", "contact_potential_eV": "The film's work function less the substrate's, on the bare faces that join."}, "search": ["the learned potential PET-MAD, with D3's dispersion, relaxed 32 placings of 2 pairs of endings, and has a work of separation of 4.94 J/m² for this one", "PtCoO₂ ends, before relaxing and in one cell of its face, in Pt, O at 2.0 Å, Co at 3.0 Å", "Cu₃Sn ends, before relaxing and in one cell of its face, in Cu₃Sn, Cu₃Sn at 2.1 Å"], "other_endings": [], "bonding": "shortest distance across 2.60 Å (Cu–Pt, the film's atom first); contacts within 1.17 times their covalent radii and 0.7 Å of both atoms' shortest: Cu–Pt 32.8 per nm² at 2.60–2.67 Å, Sn–Pt 10.9 per nm² at 2.67–2.68 Å", "structure": {"cell_A": [[0.0, 4.876, 0.0], [-5.631, 0.0, 0.0], [0.0, 0.0, 35.84]], "symbols": "O Co O Pt O Co O Pt O Co O Pt O Co O Pt O Co O Pt O Co O Pt O Co O Pt O Co O Pt Cu Cu Cu Sn Cu Cu Cu Sn Cu Cu Cu Sn Cu Cu Cu Sn Cu Cu Cu Sn Cu Cu Cu Sn", "substrate_atoms": 32, "positions_from_the_learned_potential_A": [[-1.41, 0.81, 6.65], [-2.81, 1.62, 7.52], [-4.22, 2.44, 8.52], [-4.22, 2.44, 10.49], [-4.22, 2.44, 12.49], [-1.41, 0.82, 13.46], [-2.82, 1.63, 14.4], [-2.85, 1.64, 16.53], [-2.81, 3.25, 6.65], [-4.22, 4.06, 7.52], [-5.63, 4.87, 8.52], [-0.0, 4.88, 10.49], [-0.0, 0.0, 12.49], [-2.82, 3.25, 13.45], [-4.23, 4.07, 14.4], [-4.23, 4.07, 16.52], [-4.22, 0.81, 6.65], [-5.63, 1.62, 7.52], [-1.41, 2.44, 8.52], [-1.41, 2.44, 10.49], [-1.41, 2.44, 12.49], [-4.22, 0.82, 13.45], [-5.63, 1.63, 14.4], [-5.61, 1.64, 16.53], [-5.63, 3.25, 6.65], [-1.41, 4.06, 7.52], [-2.81, 4.87, 8.52], [-2.82, 4.88, 10.49], [-2.81, 0.0, 12.49], [-0.0, 3.25, 13.45], [-1.41, 4.06, 14.4], [-1.41, 4.04, 16.53], [-1.41, 2.74, 28.83], [-5.5, 4.8, 28.88], [-2.96, 4.79, 28.88], [-4.23, 2.38, 29.19], [-4.23, 0.74, 26.84], [-5.56, 3.27, 26.86], [-2.89, 3.27, 26.87], [-1.41, 0.82, 26.91], [-1.41, 2.65, 24.83], [-5.6, 4.82, 24.81], [-2.86, 4.81, 24.81], [-4.22, 2.39, 24.74], [-4.23, 0.58, 22.73], [-0.07, 3.32, 22.73], [-2.75, 3.32, 22.73], [-1.41, 0.86, 22.73], [-1.41, 2.66, 20.64], [-5.57, 4.81, 20.66], [-2.88, 4.81, 20.66], [-4.23, 2.39, 20.7], [-4.23, 0.74, 18.59], [-5.58, 3.28, 18.59], [-2.88, 3.28, 18.59], [-1.41, 0.83, 18.62]], "relaxed_positions_A": [[-1.41, 0.81, 6.65], [-2.81, 1.62, 7.52], [-4.22, 2.44, 8.52], [-4.22, 2.44, 10.49], [-4.22, 2.44, 12.49], [-1.41, 0.81, 13.47], [-2.82, 1.63, 14.42], [-2.83, 1.64, 16.56], [-2.81, 3.25, 6.65], [-4.22, 4.06, 7.52], [-5.63, 4.87, 8.52], [-0.0, 4.88, 10.49], [-0.0, 0.0, 12.49], [-2.82, 3.25, 13.46], [-4.22, 4.07, 14.42], [-4.23, 4.07, 16.56], [-4.22, 0.81, 6.65], [-5.63, 1.62, 7.52], [-1.41, 2.44, 8.52], [-1.41, 2.44, 10.49], [-1.41, 2.44, 12.49], [-4.22, 0.81, 13.46], [-5.63, 1.63, 14.42], [-5.62, 1.64, 16.56], [-5.63, 3.25, 6.65], [-1.41, 4.06, 7.52], [-2.81, 4.87, 8.52], [-2.82, 4.88, 10.49], [-2.81, 0.0, 12.49], [-0.0, 3.25, 13.46], [-1.41, 4.06, 14.42], [-1.41, 4.07, 16.56], [-1.41, 2.72, 28.93], [-5.5, 4.78, 28.97], [-2.95, 4.78, 28.97], [-4.23, 2.36, 29.28], [-4.23, 0.72, 26.93], [-5.56, 3.25, 26.96], [-2.89, 3.25, 26.96], [-1.41, 0.81, 27.0], [-1.41, 2.63, 24.92], [-5.6, 4.8, 24.9], [-2.86, 4.8, 24.9], [-4.22, 2.38, 24.83], [-4.23, 0.55, 22.81], [-0.09, 3.32, 22.81], [-2.73, 3.32, 22.81], [-1.41, 0.86, 22.81], [-1.41, 2.64, 20.7], [-5.59, 4.79, 20.72], [-2.87, 4.79, 20.72], [-4.23, 2.39, 20.78], [-4.23, 0.74, 18.65], [-5.57, 3.27, 18.64], [-2.88, 3.27, 18.64], [-1.41, 0.84, 18.68]], "largest_force_eV_per_A": 0.015}, "run_times": ["structure search with the learned potential PET-MAD and D3 (56 atoms): 168 s on 16 vCPUs (AMD EPYC).", "r²SCAN+rVV10 relaxation of a slab in our DFT code, 3 runs (24 to 56 atoms): 39 to 162 s each on 16 vCPUs (AMD EPYC, Intel Xeon).", "r²SCAN+rVV10 single point of a slab in our DFT code, 3 runs (24 to 56 atoms): 31 to 153 s each on 16 vCPUs (AMD EPYC, Intel Xeon)."]}